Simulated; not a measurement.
{"formula": "Cs3LaF6", "space_group": "C2/m", "property": "relaxed structure and formation energy", "method": {"name": "r²SCAN", "program": "dft", "known_error": "On oxides and halides in our tests, it missed measured formation enthalpies by 0.07 eV per atom and volumes by 1% on average. Its competing phases and elements may have used any of our builds. Put on one zero, their energies agreed within 0.13 meV per atom in nine of ten, but about one magnetic run in fifty ended in another state."}, "notes": ["A learned potential took the relaxation's first steps, and DFT finished it. No distortion of lower symmetry was looked for, except any that an order of spins or orbitals brings, so the crystal may be unstable against one.", "The hull is built from a list of measured and predicted phases of these elements, in the same method. Most of those were relaxed by a learned potential and then loosely by DFT, which in a few left the potential's cell as it was.", "A label such as Cs1 counts that element's sites, in the structure's order.", "The formation energy is relative to bcc Cs, double hcp La and F₂ molecules.", "The gap of a halide in r²SCAN is typically 25 to 35% too narrow, by our tests."], "structure": {"cell": {"a": 12.132, "b": 7.045, "c": 7.226, "beta": 124.01}, "sites": [["Cs", "2a", 0, 0, 0], ["Cs", "4i", 0.2459, 0, 0.7273], ["La", "2d", 0, 0.5, 0.5], ["F", "4i", 0.2875, 0, 0.1714], ["F", "8j", 0.0701, 0.2704, 0.3551]], "relaxed_in": "r²SCAN", "before_relaxation": {"source": "a calculated one from the Alexandria database", "space_group": "C2/m", "cell": {"a": 12.318, "b": 7.16, "c": 7.248, "beta": 124.26}, "sites": [["Cs", "2a", 0, 0, 0], ["Cs", "4i", 0.2467, 0, 0.7255], ["La", "2d", 0, 0.5, 0.5], ["F", "4i", 0.2882, 0, 0.1734], ["F", "8j", 0.0679, 0.2729, 0.3535]]}}, "values": {"formation_energy_eV_per_atom": -3.51, "energy_above_hull_meV_per_atom": 30, "cohesive_energy_eV_per_atom": 4.64, "band_gap_eV": 6.55, "gap_is_direct": true, "least_direct_gap_eV": 6.55, "density_g_per_cm3": 4.23, "volume_Å3_per_atom": 25.6, "magnetic_order": "none", "dimensions_of_bonding": 3, "is_polar": false, "nearest_neighbours_Å": {"La–F": 2.33, "Cs–F": 2.91}, "neighbours": {"Cs1": "6 F (4 at 2.91 and 2 at 2.98 Å) [CsF₆ octahedron, angles 82 to 98°]", "Cs2": "7 F (5 at 2.96 to 3.07 and 2 at 3.67 Å) [2 more F at 4.02 Å]", "La": "6 F at 2.33 Å [LaF₆ octahedron]", "F1": "1 La at 2.33 Å and 4 Cs (1 at 2.96, 1 at 2.98 and 2 at 3.67 Å)", "F2": "1 La at 2.33 Å and 3 Cs (1 at 2.91, 1 at 3.00 and 1 at 3.07 Å)"}, "lowest_mixture_of_other_formulas": [{"formula": "Cs2LaF5", "space_group": "Pnma", "share_of_atoms": 0.8, "formation_energy_eV_per_atom": -3.711, "structure_is_from": "Alexandria"}, {"formula": "CsF", "space_group": "Fm-3m", "share_of_atoms": 0.2, "formation_energy_eV_per_atom": -2.856, "structure_is_from": "the Materials Project"}], "energy_above_that_mixture_meV_per_atom": 30}, "notes_on_the_results": {"notes": ["Another structure of this formula, one built by analogy with a form of Cs₃CeF₆, in space group Fm-3m, lies 54 meV per atom above the crystal.", "The relaxed crystal is itself among the listed phases, one from Alexandria.", "No moments survive from a start with parallel spins.", "The band gap is direct, at Γ."]}, "run_times": {"relaxation_and_ground_state": ["The learned potential PET-MAD, first guess at the structure, which DFT may not use (10 atoms): 10 s on 4 vCPUs (AMD EPYC).", "r²SCAN single point, 2 runs (10 atoms): 16 s (48 k-points, spin-polarised) and 25 s (160 k-points) on 4 vCPUs (Intel Xeon).", "r²SCAN relaxation (10 atoms, 48 k-points, 5 steps): 24 s on 4 vCPUs (Intel Xeon).", "r²SCAN single point with band energies (10 atoms, 48 k-points, bands at 77 k-points): 14 s on 16 vCPUs (Intel Xeon).", "r²SCAN single point with band energies (10 atoms, 48 k-points, bands at 5 k-points): 13 s on 4 vCPUs (Intel Xeon).", "Together these used 9.6 vCPU-minutes."]}}